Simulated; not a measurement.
{"formula": "RbNaAgP", "space_group": "P2_1/m", "property": "Bader charges", "method": {"name": "r²SCAN+rVV10, with Bader's analysis of the density", "program": "our DFT code", "known_error": "In our tests on over 100 crystals, our DFT code's and VASP's mean charges of an element differed by 0.01 e in the median, and by about 0.3 e at most, in perchlorates, where our DFT code's match a calculation with all the electrons."}, "notes": ["A Bader charge is not an oxidation state: in a salt it's usually smaller, and in an alloy it also counts how the atoms share the space.", "Our own script averages the atoms' charges, and gives any maximum of the density on a bond between two like atoms of a non-metal or metalloid to those atoms.", "The remaining notes are on the crystal's structure and ground state.", "The gap in r²SCAN+rVV10 is typically 20 to 30% too narrow, by our tests."], "values": {"mean_charges_e": {"Rb": 0.73, "Na": 0.81, "Ag": -0.21, "P": -1.33}, "mean_basin_volumes_Å3": {"Rb": 29.2, "Na": 11.4, "Ag": 28.1, "P": 40.3}}, "structure": {"cell": {"a": 6.208, "b": 5.575, "c": 6.392, "beta": 99.85}, "sites": [["Rb", "2e", 0.1986, 0.25, 0.5405], ["Na", "2e", 0.4673, 0.25, 0.1243], ["Ag", "2a", 0, 0, 0], ["P", "2e", 0.7213, 0.25, 0.7869]], "relaxed_in": "r²SCAN+rVV10", "starting_structure": "a calculated one from the Open Quantum Materials Database"}, "ground_state": {"method": "r²SCAN+rVV10", "program": "our DFT code", "energy_above_hull_meV_per_atom": 31, "magnetic_order": "none"}, "run_times": {"this_property": ["Our DFT code, r²SCAN+rVV10 single point with Bader charges (8 atoms, 168 k-points): 30 s on 4 vCPUs (Intel Xeon)."]}}